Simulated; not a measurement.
{"formula": "Sn3Sb4", "space_group": "R-3m", "property": "orbital make-up of the electronic states", "method": {"name": "r²SCAN+rVV10, with Löwdin's projections of the states", "program": "our DFT code", "known_error": "In our tests on 61 crystals, our DFT code and VASP agreed within 0.05 eV on a centre and 1 point on a share nine times in ten, but another choice of orbitals often changes a share by 10 to 60% of itself, and typically moves a centre by 0.1 eV, or by 0.3 for an early metal's d and 0.7 for a metal's p."}, "notes": ["Our DFT code projects the states on free atoms' orbitals, made orthogonal by Löwdin's method, and our own script averages over energy, so counts and shares are approximate.", "A shell's centre is the mean energy of the middle 80% of its filled states, over all its element's atoms, and its marks are the means around their 10% and 90% points. Its count includes its share of the bonds, so a formally empty shell has one too.", "Energies are from the Fermi level, and states are counted down to −17 eV. A shell may have gaps between its marks, so its centre is a mean and needn't be a level. Weight in a distant band can pull a mark far out, and the centre too.", "Densities of states are of both spins, and are converged to about 5%, except beside narrow peaks and in dips. Those at the Fermi level are averaged over about 0.1 eV, so beside a steep edge they take in its tail.", "The rest of the states lies in shells that aren't named, such as most elements' outer s, or in no orbital, as between the atoms.", "These states are calculated without spin–orbit coupling, which would split Sb 5p and Sn 5p."], "structure": {"cell": {"a": 4.355, "c": 74.679}, "sites": [["Sn", "6c", 0, 0, 0.1048], ["Sn", "6c", 0, 0, 0.32], ["Sn", "6c", 0, 0, 0.3925], ["Sb", "6c", 0, 0, 0.0347], ["Sb", "6c", 0, 0, 0.1805], ["Sb", "6c", 0, 0, 0.2499], ["Sb", "6c", 0, 0, 0.4651]], "relaxed_in": "r²SCAN+rVV10", "starting_structure": "a calculated one, made by putting other elements into a structure from the Materials Project or the Crystallography Open Database and relaxing it with the learned potential PET-OMat"}, "values": {"filled_shells": {"Sn 5s": {"electrons_per_atom": 1.7, "centre_eV": -6.88, "lower_mark_eV": -10.5, "upper_mark_eV": -1.9}, "Sn 5p": {"electrons_per_atom": 2.3, "centre_eV": -3.55, "lower_mark_eV": null, "upper_mark_eV": -0.9}, "Sb 5s": {"electrons_per_atom": 1.7, "centre_eV": -9.45, "lower_mark_eV": -11.7, "upper_mark_eV": -4.4}, "Sb 5p": {"electrons_per_atom": 3.3, "centre_eV": -3.29, "lower_mark_eV": -7.8, "upper_mark_eV": -1.0}}, "states_at_the_fermi_level_per_eV_per_atom": 0.33, "mean_states_per_eV_per_atom_in_ranges_from_the_fermi_level": {"−1.5 to 0 eV": 0.43, "−0.3 to 0 eV": 0.26, "0 to 0.3 eV": 0.44, "0 to 1.5 eV": 0.5}, "shares_at_the_fermi_level_percent": {"Sn 5p": 46, "Sb 5p": 37, "Sn 5s": 8, "Sb 5s": 6, "the rest": 3}, "states_at_the_fermi_level_per_eV_per_atom_of_its_element": {"Sn 5s": 0.059, "Sn 5p": 0.36, "Sb 5s": 0.034, "Sb 5p": 0.21}}, "ground_state": {"method": "r²SCAN+rVV10", "program": "our DFT code", "energy_above_hull_meV_per_atom": 19, "magnetic_order": "none"}, "notes_on_the_results": {"notes": ["Part of Sn 5p lies far down, among the s bands, which pull its lower mark down to −9.7 eV, so that isn't given as a value.", "Within 1.5 eV of the Fermi level the density of states, per eV and atom and averaged over about 0.1 eV, is highest (0.60) at +0.40 eV. Within 1.5 eV of the Fermi level it is lowest (0.26) at −0.15 eV."]}, "run_times": {"this_property": ["Our DFT code, r²SCAN+rVV10 single point with density of states (14 atoms, 10×10×10 k-mesh, 17×17×17 k-mesh for the density of states): 2.3 min on 16 vCPUs (AMD EPYC)."]}}